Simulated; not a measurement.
{"series": "Cd on Al in AlSb", "what_changes": "the dopant's concentration, and with it the shape of its ordered array", "about": "These values are gathered from the members' own records, and the series may have further members that aren't given here. A pair of members is compared in the methods that have both. The methods disagree on it if two put it in opposite orders, each by more than any stated margin, and it's otherwise too close to tell if one is within that margin. Signs are counted likewise. A percentage is null where the mean size is within the margin. Agreement between methods doesn't show that they're right.", "quantities": [{"quantity": "free electrons for each dopant, with holes negative", "methods_and_checks": ["Plane-wave PAW calculations in VASP 6.6.1 (our patched build) of ordered supercells with the undoped lattice, on r²SCAN's structures (with rVV10 in a layered host), with no spin–orbit coupling. Our own script unfolds their bands onto the host's."], "members": [{"member": "1.56% of the Al sites (2.7×10²⁰ cm⁻³)", "r²SCAN": -1.0, "TASK": -1.0, "LAK": -1.0}, {"member": "3.12% of the Al sites (5.4×10²⁰ cm⁻³)", "HSE06": -1.0, "r²SCAN": -1.0, "TASK": -1.0, "LAK": -1.0}, {"member": "6.25% of the Al sites (1.1×10²¹ cm⁻³)", "HSE06": -1.0, "r²SCAN": -1.0, "TASK": -1.0, "LAK": -1.0}], "agreement": {"margin": 0.15, "all methods": {"on_each_member's_sign": {"agree": 3, "disagree": 0}, "on_each_pair's_order": {"agree": 0, "disagree": 0, "too_close_to_tell": 3}}, "TASK against r²SCAN": {"on_each_member's_sign": {"agree": 3, "disagree": 0}, "on_each_pair's_order": {"agree": 0, "disagree": 0, "too_close_to_tell": 3}, "mean_difference": 0.0, "mean_absolute_difference_as_percent_of_the_mean_size": 0.0, "mean_absolute_difference_in_changes_between_members_as_percent_of_their_mean_size": null}, "LAK against r²SCAN": {"on_each_member's_sign": {"agree": 3, "disagree": 0}, "on_each_pair's_order": {"agree": 0, "disagree": 0, "too_close_to_tell": 3}, "mean_difference": 0.0, "mean_absolute_difference_as_percent_of_the_mean_size": 0.0, "mean_absolute_difference_in_changes_between_members_as_percent_of_their_mean_size": null}, "HSE06 against r²SCAN": {"on_each_member's_sign": {"agree": 2, "disagree": 0}, "on_each_pair's_order": {"agree": 0, "disagree": 0, "too_close_to_tell": 1}, "mean_difference": 0.0, "mean_absolute_difference_as_percent_of_the_mean_size": 0.0, "mean_absolute_difference_in_changes_between_members_as_percent_of_their_mean_size": null}}}, {"quantity": "the change in the gap between the host's band edges, at the undoped lattice, in eV", "methods_and_checks": ["Plane-wave PAW calculations in VASP 6.6.1 (our patched build) of ordered supercells with the undoped lattice, on r²SCAN's structures (with rVV10 in a layered host), with no spin–orbit coupling. Our own script unfolds their bands onto the host's. None of these functionals has the carriers' dynamical screening, which narrows a real doped crystal's gap, and only the hybrid has part of their exchange. The gap's narrowing by carriers missed our check: for Si in β-Ga₂O₃ and Zn in GaAs, HSE06 gave only about 12% of that inferred from measurements, and the meta-GGAs about 5%. For 11 isovalent dopants in tetrahedral hosts and In₂O₃, HSE06's change of gap, with the lattice free, always had the measured sign, and a median error of 0.02 eV, or 18% (15 to 34% in the meta-GGAs). It missed our check on the differences between one host's dopants. The array's shape matters. For 147 dopants in two shapes of cell, scaled to one concentration, r²SCAN's change of gap differed by a median of 0.012 eV (28% of it), and for one in ten by over 0.04 eV, or more than its own size. The edges are the host's own, at Γ and at 0.88 of the way from Γ to X, and each is the mean of any states that the dopant splits, at one k-point of the cell. Its own states, a split-off one or another valley may lie further into the gap."], "members": [{"member": "1.56% of the Al sites (2.7×10²⁰ cm⁻³)", "r²SCAN": -0.053, "TASK": -0.064, "LAK": -0.064}, {"member": "3.12% of the Al sites (5.4×10²⁰ cm⁻³)", "HSE06": -0.076, "r²SCAN": -0.059, "TASK": -0.072, "LAK": -0.075}, {"member": "6.25% of the Al sites (1.1×10²¹ cm⁻³)", "HSE06": -0.086, "r²SCAN": -0.069, "TASK": -0.091, "LAK": -0.092}], "agreement": {"margin": 0.01, "all methods": {"on_each_member's_sign": {"agree": 3, "disagree": 0}, "on_each_pair's_order": {"agree": 1, "disagree": 0, "too_close_to_tell": 2}}, "TASK against r²SCAN": {"on_each_member's_sign": {"agree": 3, "disagree": 0}, "on_each_pair's_order": {"agree": 1, "disagree": 0, "too_close_to_tell": 2}, "mean_difference": -0.0153, "mean_absolute_difference_as_percent_of_the_mean_size": 25.4, "mean_absolute_difference_in_changes_between_members_as_percent_of_their_mean_size": 68.7}, "LAK against r²SCAN": {"on_each_member's_sign": {"agree": 3, "disagree": 0}, "on_each_pair's_order": {"agree": 1, "disagree": 0, "too_close_to_tell": 2}, "mean_difference": -0.0167, "mean_absolute_difference_as_percent_of_the_mean_size": 27.6, "mean_absolute_difference_in_changes_between_members_as_percent_of_their_mean_size": 75.0}, "HSE06 against r²SCAN": {"on_each_member's_sign": {"agree": 2, "disagree": 0}, "on_each_pair's_order": {"agree": 0, "disagree": 0, "too_close_to_tell": 1}, "mean_difference": -0.017, "mean_absolute_difference_as_percent_of_the_mean_size": 26.6, "mean_absolute_difference_in_changes_between_members_as_percent_of_their_mean_size": 0.0}}}, {"quantity": "the change in the gap once the lattice is free, in eV", "methods_and_checks": ["Plane-wave PAW calculations in VASP 6.6.1 (our patched build) of ordered supercells with the undoped lattice, on r²SCAN's structures (with rVV10 in a layered host), with no spin–orbit coupling. Our own script unfolds their bands onto the host's. None of these functionals has the carriers' dynamical screening, which narrows a real doped crystal's gap, and only the hybrid has part of their exchange. The gap's narrowing by carriers missed our check: for Si in β-Ga₂O₃ and Zn in GaAs, HSE06 gave only about 12% of that inferred from measurements, and the meta-GGAs about 5%. For 11 isovalent dopants in tetrahedral hosts and In₂O₃, HSE06's change of gap, with the lattice free, always had the measured sign, and a median error of 0.02 eV, or 18% (15 to 34% in the meta-GGAs). It missed our check on the differences between one host's dopants. The array's shape matters. For 147 dopants in two shapes of cell, scaled to one concentration, r²SCAN's change of gap differed by a median of 0.012 eV (28% of it), and for one in ten by over 0.04 eV, or more than its own size. The edges are the host's own, at Γ and at 0.88 of the way from Γ to X, and each is the mean of any states that the dopant splits, at one k-point of the cell. Its own states, a split-off one or another valley may lie further into the gap. To that is added the undoped host's change of gap, in r²SCAN, under the strain that would free the doped cell."], "members": [{"member": "1.56% of the Al sites (2.7×10²⁰ cm⁻³)", "r²SCAN": -0.05, "TASK": -0.061, "LAK": -0.061}, {"member": "3.12% of the Al sites (5.4×10²⁰ cm⁻³)", "HSE06": -0.07, "r²SCAN": -0.054, "TASK": -0.066, "LAK": -0.069}, {"member": "6.25% of the Al sites (1.1×10²¹ cm⁻³)", "HSE06": -0.076, "r²SCAN": -0.059, "TASK": -0.08, "LAK": -0.081}], "agreement": {"margin": 0.01, "all methods": {"on_each_member's_sign": {"agree": 3, "disagree": 0}, "on_each_pair's_order": {"agree": 0, "disagree": 0, "too_close_to_tell": 3}}, "TASK against r²SCAN": {"on_each_member's_sign": {"agree": 3, "disagree": 0}, "on_each_pair's_order": {"agree": 0, "disagree": 0, "too_close_to_tell": 3}, "mean_difference": -0.0147, "mean_absolute_difference_as_percent_of_the_mean_size": 27.0, "mean_absolute_difference_in_changes_between_members_as_percent_of_their_mean_size": null}, "LAK against r²SCAN": {"on_each_member's_sign": {"agree": 3, "disagree": 0}, "on_each_pair's_order": {"agree": 0, "disagree": 0, "too_close_to_tell": 3}, "mean_difference": -0.016, "mean_absolute_difference_as_percent_of_the_mean_size": 29.4, "mean_absolute_difference_in_changes_between_members_as_percent_of_their_mean_size": null}, "HSE06 against r²SCAN": {"on_each_member's_sign": {"agree": 2, "disagree": 0}, "on_each_pair's_order": {"agree": 0, "disagree": 0, "too_close_to_tell": 1}, "mean_difference": -0.0165, "mean_absolute_difference_as_percent_of_the_mean_size": 29.2, "mean_absolute_difference_in_changes_between_members_as_percent_of_their_mean_size": null}}}, {"quantity": "the Fermi level's depth into the valence band, in eV", "methods_and_checks": ["Plane-wave PAW calculations in VASP 6.6.1 (our patched build) of ordered supercells with the undoped lattice, on r²SCAN's structures (with rVV10 in a layered host), with no spin–orbit coupling. Our own script unfolds their bands onto the host's. The rise of the absorption edge, or of the Fermi level over the valence edge, missed our check: for 10 donors in oxides and GaN, HSE06's was always above the measured one, by a median of 0.24 eV, or 82%, and the meta-GGAs' by 0.23 to 0.29 eV. It had the right order in 39 of the 41 pairs of one lab's samples that differ by over 0.05 eV. Between two shapes of cell, for 120 donors and acceptors in r²SCAN, the dopant's effect on the Fermi level differed by a median of 0.006 eV (2% of its depth), and for one in ten by over 0.04 eV (9%). Its effect on the mass differed by under 4% of the mass for nine in ten."], "members": [{"member": "1.56% of the Al sites (2.7×10²⁰ cm⁻³)", "r²SCAN": 0.105, "TASK": 0.107, "LAK": 0.107}, {"member": "3.12% of the Al sites (5.4×10²⁰ cm⁻³)", "HSE06": 0.164, "r²SCAN": 0.158, "TASK": 0.161, "LAK": 0.16}, {"member": "6.25% of the Al sites (1.1×10²¹ cm⁻³)", "HSE06": 0.246, "r²SCAN": 0.238, "TASK": 0.242, "LAK": 0.242}], "agreement": {"margin": 0.03, "all methods": {"on_each_member's_sign": {"agree": 3, "disagree": 0}, "on_each_pair's_order": {"agree": 3, "disagree": 0}}, "TASK against r²SCAN": {"on_each_member's_sign": {"agree": 3, "disagree": 0}, "on_each_pair's_order": {"agree": 3, "disagree": 0}, "mean_difference": 0.003, "mean_absolute_difference_as_percent_of_the_mean_size": 1.8, "mean_absolute_difference_in_changes_between_members_as_percent_of_their_mean_size": 1.5}, "LAK against r²SCAN": {"on_each_member's_sign": {"agree": 3, "disagree": 0}, "on_each_pair's_order": {"agree": 3, "disagree": 0}, "mean_difference": 0.00267, "mean_absolute_difference_as_percent_of_the_mean_size": 1.6, "mean_absolute_difference_in_changes_between_members_as_percent_of_their_mean_size": 1.5}, "HSE06 against r²SCAN": {"on_each_member's_sign": {"agree": 2, "disagree": 0}, "on_each_pair's_order": {"agree": 1, "disagree": 0}, "mean_difference": 0.007, "mean_absolute_difference_as_percent_of_the_mean_size": 3.5, "mean_absolute_difference_in_changes_between_members_as_percent_of_their_mean_size": 2.5}}}, {"quantity": "the holes' optical mass, in free electron masses", "methods_and_checks": ["Plane-wave PAW calculations in VASP 6.6.1 (our patched build) of ordered supercells with the undoped lattice, on r²SCAN's structures (with rVV10 in a layered host), with no spin–orbit coupling. Our own script unfolds their bands onto the host's. The masses missed our check against measured plasma energies: for 10 pairs of host and dopant, HSE06's median error was 32%, and the meta-GGAs' 19 to 34%. In HSE06, Mo in In₂O₃ got no mass, and counts as a miss. P in Ge was within 1%, Sn in In₂O₃ about 10% too light, C in GaAs 45% too heavy, and Nb in SrTiO₃ 65% too light. Two labs' masses for Al in ZnO themselves differ by a factor of 1.8. Between two shapes of cell, for 120 donors and acceptors in r²SCAN, the dopant's effect on the Fermi level differed by a median of 0.006 eV (2% of its depth), and for one in ten by over 0.04 eV (9%). Its effect on the mass differed by under 4% of the mass for nine in ten."], "members": [{"member": "1.56% of the Al sites (2.7×10²⁰ cm⁻³)", "r²SCAN": 0.42, "TASK": 0.423, "LAK": 0.437}, {"member": "3.12% of the Al sites (5.4×10²⁰ cm⁻³)", "HSE06": 0.411, "r²SCAN": 0.419, "TASK": 0.415, "LAK": 0.426}, {"member": "6.25% of the Al sites (1.1×10²¹ cm⁻³)", "HSE06": 0.433, "r²SCAN": 0.445, "TASK": 0.44, "LAK": 0.451}], "agreement": {"margin": 0.03, "all methods": {"on_each_member's_sign": {"agree": 3, "disagree": 0}, "on_each_pair's_order": {"agree": 0, "disagree": 0, "too_close_to_tell": 3}}, "TASK against r²SCAN": {"on_each_member's_sign": {"agree": 3, "disagree": 0}, "on_each_pair's_order": {"agree": 0, "disagree": 0, "too_close_to_tell": 3}, "mean_difference": -0.002, "mean_absolute_difference_as_percent_of_the_mean_size": 0.9, "mean_absolute_difference_in_changes_between_members_as_percent_of_their_mean_size": null}, "LAK against r²SCAN": {"on_each_member's_sign": {"agree": 3, "disagree": 0}, "on_each_pair's_order": {"agree": 0, "disagree": 0, "too_close_to_tell": 3}, "mean_difference": 0.01, "mean_absolute_difference_as_percent_of_the_mean_size": 2.3, "mean_absolute_difference_in_changes_between_members_as_percent_of_their_mean_size": null}, "HSE06 against r²SCAN": {"on_each_member's_sign": {"agree": 2, "disagree": 0}, "on_each_pair's_order": {"agree": 0, "disagree": 0, "too_close_to_tell": 1}, "mean_difference": -0.01, "mean_absolute_difference_as_percent_of_the_mean_size": 2.3, "mean_absolute_difference_in_changes_between_members_as_percent_of_their_mean_size": null}}}, {"quantity": "the holes' optical mass over that of the undoped host's rigid bands with as many, less one, in %", "methods_and_checks": ["Plane-wave PAW calculations in VASP 6.6.1 (our patched build) of ordered supercells with the undoped lattice, on r²SCAN's structures (with rVV10 in a layered host), with no spin–orbit coupling. Our own script unfolds their bands onto the host's. Between two shapes of cell, for 120 donors and acceptors in r²SCAN, the dopant's effect on the Fermi level differed by a median of 0.006 eV (2% of its depth), and for one in ten by over 0.04 eV (9%). Its effect on the mass differed by under 4% of the mass for nine in ten."], "members": [{"member": "1.56% of the Al sites (2.7×10²⁰ cm⁻³)", "r²SCAN": 8.0, "TASK": 10.0, "LAK": 11.0}, {"member": "3.12% of the Al sites (5.4×10²⁰ cm⁻³)", "HSE06": 1.0, "r²SCAN": 3.0, "TASK": 3.0, "LAK": 3.0}, {"member": "6.25% of the Al sites (1.1×10²¹ cm⁻³)", "HSE06": 1.0, "r²SCAN": 2.0, "TASK": 2.0, "LAK": 2.0}], "agreement": {"margin": 8.0, "all methods": {"on_each_member's_sign": {"agree": 0, "disagree": 0, "too_close_to_tell": 3}, "on_each_pair's_order": {"agree": 0, "disagree": 0, "too_close_to_tell": 3}}, "TASK against r²SCAN": {"on_each_member's_sign": {"agree": 0, "disagree": 0, "too_close_to_tell": 3}, "on_each_pair's_order": {"agree": 0, "disagree": 0, "too_close_to_tell": 3}, "mean_difference": 0.667, "mean_absolute_difference_as_percent_of_the_mean_size": null, "mean_absolute_difference_in_changes_between_members_as_percent_of_their_mean_size": null}, "LAK against r²SCAN": {"on_each_member's_sign": {"agree": 0, "disagree": 0, "too_close_to_tell": 3}, "on_each_pair's_order": {"agree": 0, "disagree": 0, "too_close_to_tell": 3}, "mean_difference": 1.0, "mean_absolute_difference_as_percent_of_the_mean_size": null, "mean_absolute_difference_in_changes_between_members_as_percent_of_their_mean_size": null}, "HSE06 against r²SCAN": {"on_each_member's_sign": {"agree": 0, "disagree": 0, "too_close_to_tell": 2}, "on_each_pair's_order": {"agree": 0, "disagree": 0, "too_close_to_tell": 1}, "mean_difference": -1.5, "mean_absolute_difference_as_percent_of_the_mean_size": null, "mean_absolute_difference_in_changes_between_members_as_percent_of_their_mean_size": null}}}, {"quantity": "the lattice's mean linear strain over the dopants' density, in Å³", "methods_and_checks": ["r²SCAN in VASP 6.6.1 (our patched build): the stress of an ordered supercell, relaxed at the undoped lattice, over the host's stiffness. Against measured lattices, for 17 dopants in Si, Ge, diamond, GaAs, GaSb and two oxides, the median error in the strain over the dopants' density was 0.25 Å³, or 9%, with every sign right, which passed our check. In those oxides, Nb's in SrTiO₃ was 1% too large, and Sn's in In₂O₃ 37% too small. It has no layered host."], "members": [{"member": "1.56% of the Al sites (2.7×10²⁰ cm⁻³)", "r²SCAN": 2.56}, {"member": "3.12% of the Al sites (5.4×10²⁰ cm⁻³)", "r²SCAN": 2.54}, {"member": "6.25% of the Al sites (1.1×10²¹ cm⁻³)", "r²SCAN": 2.46}]}]}